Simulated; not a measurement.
{"formula": "BaEuZnTe3", "space_group": "Cmcm", "property": "magnetic ordering temperature, exchange couplings and magnons", "method": {"name": "r²SCAN+U (U = 5.4 eV on Eu) linear response, with a classical Monte Carlo", "program": "The DFT code and UppASD 6.0.2"}, "notes": ["These values belong to the calculated collinear order, which may well not be the real one, and another order would have others.", "The spins are turned slightly, with all the electrons free to relax, and the energy is mapped on E = −Σ J e·e over pairs of unit vectors, so a positive J favours parallel spins.", "The model leaves out anisotropy, which can hold a collinear order against a small gain.", "The Curie–Weiss temperature is much rougher than an ordering temperature, and can have the wrong sign where couplings compete.", "A coupling's neighbours are the number of such pairs that an atom of its first site has, on average.", "The values leave out spin–orbit coupling.", "The remaining notes are on the crystal's structure and ground state.", "r²SCAN can make the volume of a compound of divalent Eu 5% too small."], "caution": "Some of these results are doubtful; see the notes after them.", "structure": {"cell": {"a": 4.537, "b": 14.949, "c": 12.031}, "sites": [["Ba", "4c", 0, 0.2516, 0.25], ["Eu", "4a", 0, 0, 0], ["Zn", "4c", 0, 0.5384, 0.25], ["Te", "4c", 0, 0.9303, 0.25], ["Te", "8f", 0, 0.3566, 0.5729]], "relaxed_in": "r²SCAN+rVV10", "starting_structure": "a calculated one from the Open Quantum Materials Database"}, "values": {"curie_temperature_K": null, "mean_field_temperature_K": null, "curie_weiss_temperature_K": -2.3, "model_keeps_the_order": false, "magnon_bandwidth_meV": null, "mean_spins_with_what_they_induce_μB": {"Eu": 7.0}, "chief_couplings": [{"pair": "Eu–Eu", "distance_Å": 4.54, "neighbours": 2, "J_meV": 0.37}, {"pair": "Eu–Eu", "distance_Å": 6.02, "neighbours": 2, "J_meV": -0.65}]}, "ground_state": {"method": "r²SCAN+rVV10", "program": "dft", "energy_above_hull_meV_per_atom": 31, "magnetic_order": "ferromagnetic", "kind_of_order_is_decided_in_this_method": false}, "notes_on_the_results": {"notes": ["Europium's couplings are weak, so they can be sensitive to the PAW data, to the U, and to the orbitals on which that acts, which here are orthogonalised pseudo-atomic ones.", "In this calculation it is an insulator.", "All of one atom's couplings add up to: Eu −0.59 meV. The model fades them out between 7 and 14 Å, and each sum is of the faded ones, though the chief couplings are given whole.", "Cooled in UppASD, the model ends in another collinear order, 1.3 meV per spin below this order. In that state the Eu–Eu pairs at 6.02 Å that are parallel in this order have a mean cosine of −1.00, and the Eu–Eu pairs at 7.53 Å that are parallel in this order have a mean cosine of −1.00.", "In a classical Monte Carlo (UppASD) the cooled state orders at 3.9 K, against 7.9 K in mean field. Since that state isn't the collinear order that was calculated, neither of its temperatures is given as a value. Couplings from small turns may not hold so far from the calculated order, so they suggest only that turning some spins would lower it. In one direction its order has next to no stiffness, since its layers or chains are hardly coupled or since couplings cancel, and a lone layer or chain of such spins never quite orders. So the Monte Carlo's figure is only an estimate: the temperature at which the order spreads across the finite sample that was simulated, or across one of its layers. Whether and where the real crystal orders would depend on its anisotropy and on quantum fluctuations, which are left out.", "The response is on a k-mesh of 81 points, with a smearing of 0.05 eV.", "The remaining notes are on the crystal's structure and ground state.", "The magnetic order is undecided, since the lowest states are too close to rank with confidence.", "r²SCAN puts europium's filled 4f states too high, which often closes a gap, and then makes its magnetic order unreliable. In that functional the crystal's electrons nearly fill whole bands, so the real one may well be a semiconductor.", "r²SCAN+rVV10 can choose the wrong magnetic order in a metal."]}, "run_times": {"this_property": ["r²SCAN+U single point (12 atoms, 48 k-points, spin-polarised, light settings): 26 s on 4 vCPUs (Intel Xeon).", "r²SCAN+U single point with exchange couplings (12 atoms, 81 k-points, spin-polarised): 11 min on 8 vCPUs (Intel Xeon).", "UppASD, classical Heisenberg Monte Carlo temperature scan with the model's ground state (2 spins and 50 couplings per cell, supercells of some thousands of spins): 2.5 min on 2 vCPUs (AMD EPYC).", "Together these used 94 vCPU-minutes."]}}